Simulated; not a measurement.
{"formula": "ScFeC", "space_group": "C2/m", "property": "plasma frequency and Fermi velocity", "method": {"name": "r²SCAN", "program": "The DFT code and BoltzTraP2 26.3.1", "known_error": "In our tests on 28 metals, its plasma frequencies missed the measured ones by 13% in the median and were mostly too high, most of all in the magnets Fe and FeSn, at 1.7 and 2.6 times the measured."}, "notes": ["BoltzTraP2 interpolated the bands from 1101 irreducible k-points. The sums over the Fermi surface are at 300 K, without spin–orbit coupling. The plasma frequency is Drude's, unscreened. All electrons are taken to have one mean free path λ, which isn't calculated. Correlations that make electrons heavier are left out.", "These are the figures of the magnetic order that is given, and can change much with that order.", "The remaining notes are on the crystal's structure and ground state.", "r²SCAN puts the magnetic metals Cr, Fe and Co too low in energy beside many of their compounds, so one that has been made can seem unstable, most of all where that element is among its competing phases.", "r²SCAN can give a metal moments that are too large, or that the real one lacks, and can choose the wrong order."], "values": {"plasma_frequency_eV": 2.81, "rms_fermi_velocity_1e5_m_per_s": 2.99, "resistivity_times_mean_free_path_1e-16_ohm_m2": 19.7, "lowest_plasma_frequency_eV": 1.7, "highest_plasma_frequency_eV": 3.69, "resistivity_times_mean_free_path_along_best_axis_1e-16_ohm_m2": 12.1, "resistivity_times_mean_free_path_along_worst_axis_1e-16_ohm_m2": 46.6}, "structure": {"cell": {"a": 9.067, "b": 3.064, "c": 5.916, "beta": 121.61}, "sites": [["Sc", "4i", 0.0744, 0, 0.344], ["Fe", "4i", 0.3103, 0, 0.9167], ["C", "4i", 0.3168, 0, 0.2823]], "relaxed_in": "r²SCAN", "starting_structure": "a calculated one from the Alexandria database"}, "ground_state": {"method": "r²SCAN", "program": "dft", "energy_above_hull_meV_per_atom": 203, "magnetic_order": "antiferromagnetic"}, "notes_on_the_results": {"notes": ["The plasma frequency is 3.69 eV along b, 2.66 at 3° from a and 1.70 at 3° from the normal to the ab plane, with a root mean square of 2.81. On their own k-mesh, these sums have 0.39 states per eV and atom at the Fermi level.", "The resistivity times λ is 12.1 × 10⁻¹⁶ Ω m² along b, 20.8 at 2° from a and 46.6 at 2° from the normal to the ab plane, with a harmonic mean of 19.7."]}, "run_times": {"this_property": ["r²SCAN single point with band energies, 6 runs (12 atoms, 900 k-points, spin-polarised): from 35 s (bands at 157 k-points) to 58 s (bands at 320 k-points) on 16 vCPUs (Intel Xeon), summing to 4.8 min.", "BoltzTraP2, band interpolation and Boltzmann transport, 3 runs (12 atoms): from 7 s (12 bands, 157 irreducible k-points) to 9 s (14 bands, 482 irreducible k-points) on 4 vCPUs (Intel Xeon), summing to 24 s.", "Together these used 78 vCPU-minutes."]}}